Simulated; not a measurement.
{"formula": "ZnAs2", "space_group": "P2_1/c", "property": "electronic permittivity and Born charges", "method": {"name": "HSE06 perturbation theory, with the ions held, on the structure from r²SCAN", "program": "dft", "known_error": "In our tests of HSE06 on 19 crystals without moments, the electronic permittivity was typically 2% from the measured one, and at worst 35% too low."}, "notes": ["The structure's stability wasn't tested in HSE06."], "caution": "Some of these results are doubtful; see the notes after them.", "structure": {"cell": {"a": 9.274, "b": 7.69, "c": 8.015, "beta": 102.48}, "sites": [["Zn", "4e", 0.0817, 0.2493, 0.3946], ["Zn", "4e", 0.3888, 0.6002, 0.2232], ["As", "4e", 0.067, 0.7442, 0.8924], ["As", "4e", 0.2377, 0.5127, 0.4329], ["As", "4e", 0.2434, 0.5082, 0.9364], ["As", "4e", 0.3852, 0.5759, 0.7194]], "relaxed_in": "r²SCAN", "starting_structure": "a measured one from the Crystallography Open Database"}, "values": {"electronic_permittivity": null, "refractive_index": null, "principal_refractive_indices": null, "birefringence": null, "reflectance_below_the_gap": null, "electronic_polarisability_Å3_per_formula_unit": null, "electronic_permittivity_tensor": null, "born_charges_e": null}, "ground_state": {"method": "r²SCAN", "program": "dft", "energy_above_hull_meV_per_atom": 0, "magnetic_order": "none"}, "notes_on_the_results": {"notes": ["The numbers that follow are only as calculated, and are too unsure to count as results. The response to a field didn't converge with the k-points of our usual mesh, and no finer one was run.", "Electronic permittivity ε∞, with the ions held: 9.08 along b, and from 9.13 to 10.15 in the plane of a and c, with a mean of 9.45. Well below the gap and above the vibrations, the mean gives a refractive index of 3.075, and the birefringence is 0.172.", "Born charges in e, as means over directions: Zn1 +1.68 (principal values +1.45, +1.60 and +2.00), Zn2 +1.60 (principal values +0.87, +1.63 and +2.31), As1 −0.86 (principal values −1.21, −0.96 and −0.40), As2 −0.86 (principal values −1.29, −0.86 and −0.42), As3 −0.86 (principal values −1.22, −0.91 and −0.45), As4 −0.71 (principal values −1.18, −0.86 and −0.10).", "Where the gap without exact exchange is narrow or closed, as it is here, HSE06's electronic permittivity can be far off.", "The remaining notes are on the crystal's structure and ground state.", "At its size, the gap in r²SCAN is typically 20 to 40% too narrow, by our tests, and can be under half the real one."]}, "run_times": {"this_property": ["HSE06 single point (24 atoms, 18 k-points): 79 s on 16 vCPUs (AMD EPYC).", "HSE06 DFPT permittivity and Born charges with their ground state (24 atoms, 18 k-points): 39 min on 32 vCPUs (AMD EPYC).", "Together these used 21 vCPU-hours."]}}